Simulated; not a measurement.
{"material": "amorphous As₄₀Te₄₅Se₁₅", "family": "infrared chalcogenide glasses", "design": {"base": "Te", "second": "Se", "second_percent": 15, "third": "As", "third_percent": 40, "fourth": null, "fourth_percent": 0}, "nominal_atomic_percent": {"As": 40.0, "Se": 15.0, "Te": 45.0}, "method": "One cell of this glass, which learned potentials quenched from the melt and DFT then relaxed. One cell's values scatter about the glass's. The melts were cooled under a load, which was chosen to bring six trial glasses near their measured densities. So fast a quench leaves more disorder than a real glass has, and the composition may really crystallise or unmix. VASP then calculated the cells in r²SCAN+rVV10 at one k-point, without spin. A cell counts as relaxed if no force is over 0.15 eV/Å. A learned potential proposes how the ions follow a strain or a field, and directions in which it slides are pinned. That can leave one cell's modulus a fifth too high. The moduli are Voigt's averages, an upper bound. Neighbours are counted within 0.4 Å of the sum of their covalent radii but not across four-membered rings, and their means are over the atoms. The mean bond length averages each kind of bond's median. The formation energy is from the elements' crystals and molecules, whose runs had their own cutoff and k-meshes, with no correction. The electrons' responses are plain r²SCAN's. The spectrum is of independent electrons on a finer mesh, with the empty bands raised by HSE06's shift. Tauc's line is fitted where α is 100,000 to 400,000 per cm. The index is at 1550 nm, from that spectrum alone. The index leaves out the defects' absorption, below the Tauc gap or under 0.25 eV in r²SCAN. A nearly gapless cell's index can be a fifth from the others'.", "check_against_measurements": {"summary": "Against measurements on chalcogenide films and glasses, this method's mean error, and its root-mean-square error in a change, were: density 3% low and 4% (32 cases, and 1 with no value); Young's modulus 14% low and 20% (32 cases); index 7% high and 11% (18 cases); dielectric constant κ 4% high and 24% (8 cases, and 2 with no value); Tauc gap 22% low and 29% (27 cases). Over amorphous materials of all sorts, they were 1% high and 2% for 50 bond lengths, and 1% high and 13% for 53 coordination numbers. Between like materials the Tauc gap did no better than predicting no change. There were too few cases to judge dielectric constant κ. No formation energy or thermal conductivity was compared.", "properties": {"density": {"bar": "met", "least_change_taken_as_resolved": "10%"}, "Young's modulus": {"bar": "missed, with an error in a change of 20%, against a bar of 13% and 44% for predicting no change", "least_change_taken_as_resolved": "22%"}, "refractive index": {"bar": "missed, with an error in a change of 11%, against a bar of 3.5% and 22% for predicting no change", "least_change_taken_as_resolved": "13%"}, "mean bond length": {"bar": "missed, with an error in a change of 2.7% among films, against a bar of 2% and 22% for predicting no change", "least_change_taken_as_resolved": "4%"}, "mean coordination number": {"bar": "missed, with an error in a change of 13% (15% among films), against a bar of 10% and 69% for predicting no change", "least_change_taken_as_resolved": "17%"}}, "failed": {"Tauc gap, between like materials": "an error in a change of 29%, against a bar of 9% and 24% for predicting no change"}}, "atoms_in_the_cell": {"As": 40, "Se": 15, "Te": 45}, "density_g_per_cm3": 5.107, "youngs_modulus_gpa": 14.478, "mean_coordination": 2.42, "mean_bond_length_angstrom": 2.597, "formation_energy_ev_per_atom": 0.089, "refractive_index": 3.981, "tauc_gap_ev": 0.888, "bulk_modulus_gpa": 14.242, "shear_modulus_gpa": 5.441, "hse06_gap_between_levels_at_gamma_ev": 0.431, "failures": ["It gave no response to a field. Its gap in r²SCAN is under 0.25 eV, which is too narrow for a finite field."], "structure_from_the_learned_potential": {"cubic_cell_side_angstrom": 14.517, "positions_angstrom": {"As": [[5.428, 8.425, 4.969], [6.893, 3.011, 9.1], [2.337, 9.185, 4.339], [5.364, 2.564, 0.88], [5.421, 14.349, 3.171], [7.837, 8.799, 5.465], [11.182, 12.295, 8.945], [4.586, 6.068, 5.363], [5.868, 5.119, 3.211], [3.946, 2.451, 13.401], [11.872, 0.6, 0.824], [7.234, 0.517, 6.58], [3.721, 0.993, 1.804], [10.277, 8.027, 11.312], [13.05, 3.147, 7.273], [8.181, 14.216, 8.737], [8.561, 1.943, 13.646], [14.476, 9.728, 7.931], [1.722, 7.595, 12.178], [11.827, 4.078, 1.907], [12.6, 0.725, 7.183], [4.775, 6.88, 9.597], [0.503, 0.612, 10.725], [3.653, 2.525, 10.568], [10.919, 12.681, 5.364], [10.981, 6.329, 1.216], [14.376, 9.219, 4.494], [7.035, 9.221, 13.704], [8.938, 2.895, 2.621], [7.706, 6.415, 2.2], [4.069, 4.521, 1.608], [12.034, 4.614, 10.501], [13.039, 4.773, 3.936], [5.335, 9.303, 9.861], [11.424, 3.848, 5.545], [6.681, 6.428, 8.066], [10.608, 13.836, 12.261], [11.86, 10.368, 2.989], [4.848, 0.382, 7.283], [2.767, 5.429, 11.526]], "Se": [[8.259, 14.391, 12.444], [1.584, 5.61, 13.611], [10.904, 10.285, 5.703], [6.407, 11.508, 13.33], [9.073, 12.278, 7.651], [6.746, 2.96, 3.732], [11.051, 13.014, 14.497], [7.804, 2.828, 6.89], [14.331, 11.136, 5.969], [6.646, 8.118, 11.583], [13.911, 4.168, 0.785], [7.857, 5.131, 9.728], [10.18, 11.724, 11.079], [8.603, 0.892, 1.346], [5.745, 2.395, 11.795]], "Te": [[4.003, 10.619, 13.568], [2.886, 6.858, 7.75], [3.078, 14.472, 10.47], [14.188, 7.177, 10.515], [3.791, 0.864, 4.953], [12.689, 12.822, 3.27], [0.243, 2.81, 3.337], [2.187, 8.654, 1.704], [3.659, 14.395, 13.913], [12.798, 9.926, 0.433], [7.917, 8.744, 8.102], [0.909, 2.813, 6.096], [8.692, 12.79, 3.93], [11.632, 9.724, 8.309], [10.305, 2.918, 9.397], [13.504, 7.137, 0.993], [11.181, 2.285, 13.348], [0.31, 2.612, 12.417], [2.455, 11.932, 4.483], [4.46, 3.515, 8.218], [9.256, 10.618, 2.328], [0.907, 4.202, 9.997], [2.394, 6.223, 4.032], [5.022, 12.261, 7.283], [8.954, 6.414, 5.294], [2.866, 9.597, 7.526], [13.879, 7.455, 6.349], [0.593, 14.504, 7.28], [10.718, 5.751, 12.506], [9.682, 9.367, 13.653], [11.116, 7.221, 3.748], [3.12, 10.402, 10.908], [4.589, 11.884, 2.704], [0.023, 12.341, 9.219], [5.967, 8.432, 2.4], [4.677, 6.051, 14.08], [6.158, 12.883, 9.752], [7.437, 5.683, 14.214], [14.258, 13.263, 12.4], [0.949, 10.868, 0.602], [11.942, 0.735, 9.757], [11.433, 6.344, 8.702], [10.498, 1.641, 4.399], [12.616, 9.404, 11.232], [14.482, 0.439, 0.144]]}}, "structure_relaxed_by_dft": {"cubic_cell_side_angstrom": 14.777, "positions_angstrom": {"As": [[5.45, 8.426, 4.81], [7.298, 3.279, 9.257], [2.244, 9.48, 4.145], [5.557, 2.212, 0.834], [5.615, 14.424, 3.275], [7.848, 8.759, 5.335], [11.289, 12.542, 9.234], [4.558, 6.121, 5.234], [5.945, 4.912, 3.272], [4.18, 2.151, 13.563], [12.444, 0.526, 0.866], [7.559, 0.59, 6.834], [3.929, 0.51, 1.64], [10.49, 8.148, 10.975], [13.246, 3.094, 7.578], [8.242, 14.539, 9.103], [9.062, 1.991, 14.121], [0.168, 10.015, 7.939], [1.517, 7.992, 12.361], [12.251, 4.139, 2.182], [12.6, 0.709, 7.187], [4.754, 6.913, 9.596], [0.415, 1.059, 10.663], [3.901, 2.934, 10.648], [11.251, 12.825, 5.458], [11.216, 6.332, 1.433], [14.544, 9.301, 4.471], [7.107, 9.074, 14.005], [9.278, 3.007, 2.836], [7.668, 6.305, 2.115], [4.181, 4.056, 1.732], [12.185, 4.827, 10.893], [13.227, 5.069, 4.294], [5.401, 9.238, 10.287], [11.657, 4.017, 5.903], [6.661, 6.631, 8.027], [10.912, 14.15, 12.503], [11.684, 10.466, 2.887], [5.094, 0.401, 7.302], [2.709, 5.877, 11.815]], "Se": [[8.606, 14.678, 12.977], [1.242, 5.992, 13.734], [10.681, 10.525, 5.965], [6.443, 11.35, 13.61], [9.278, 12.705, 7.919], [7.079, 2.886, 3.896], [11.602, 13.268, 14.672], [8.421, 2.835, 7.196], [14.366, 11.236, 5.911], [6.185, 7.836, 12.085], [14.432, 4.33, 1.245], [8.026, 5.53, 9.672], [10.326, 12.028, 11.413], [9.168, 0.969, 1.565], [5.936, 2.372, 11.909]], "Te": [[3.98, 10.668, 13.785], [2.866, 7.146, 7.76], [2.988, 0.49, 10.335], [14.373, 7.453, 10.582], [4.019, 0.917, 4.949], [12.883, 12.726, 3.299], [0.417, 3.261, 3.866], [2.002, 8.919, 1.564], [4.067, 14.307, 13.96], [12.72, 9.87, 0.467], [7.765, 9.018, 7.947], [0.921, 3.174, 6.62], [9.006, 13.273, 4.155], [11.808, 10.027, 8.373], [10.313, 2.953, 10.611], [13.691, 7.237, 1.188], [11.683, 2.238, 13.771], [0.418, 2.96, 12.445], [2.254, 12.176, 4.318], [4.849, 3.59, 8.247], [9.244, 11.239, 2.218], [1.083, 4.559, 10.132], [2.482, 6.364, 3.726], [5.525, 12.543, 7.18], [8.918, 6.342, 5.324], [2.899, 9.911, 7.623], [14.393, 7.543, 6.367], [0.348, 14.559, 7.245], [10.77, 6.2, 12.675], [9.665, 9.331, 13.737], [11.113, 7.31, 3.928], [3.256, 10.66, 11.085], [4.963, 11.926, 3.656], [0.337, 12.564, 9.146], [6.03, 8.398, 2.253], [4.561, 5.705, 14.522], [6.173, 13.074, 9.84], [7.301, 5.438, 14.447], [14.645, 13.887, 12.371], [0.519, 11.04, 0.594], [11.735, 0.693, 9.736], [11.552, 6.527, 8.986], [10.838, 1.787, 4.67], [12.737, 9.597, 11.339], [0.218, 0.514, 14.721]]}}, "run_times": ["melt and quench on a learned NEP in LAMMPS, and an anneal on PET-MAD-S 1.6, 6 runs (100 atoms): 1,208 to 1,276 s each on 4 vCPUs (AMD EPYC).", "r²SCAN+rVV10 relaxation in VASP, 6 runs (100 atoms): 1,112 to 1,908 s each on 16 vCPUs (AMD EPYC, Intel Xeon).", "r²SCAN response to a field in VASP, 3 runs (100 atoms): 2,595 to 9,670 s each on 16 vCPUs (AMD EPYC).", "r²SCAN+rVV10 force constants in VASP, 2 runs (100 atoms): 475 to 1,415 s each on 16 vCPUs (Intel Xeon).", "r²SCAN+rVV10 elastic constants in VASP, 6 runs (100 atoms): 1,015 to 1,928 s each on 16 vCPUs (AMD EPYC, Intel Xeon).", "HSE06 levels in VASP, 4 runs (100 atoms): 191 to 318 s each on 16 vCPUs (AMD EPYC).", "r²SCAN optical spectrum in VASP, 4 runs (100 atoms): 684 to 1,162 s each on 16 vCPUs (AMD EPYC).", "r²SCAN response to a field in VASP, with no result: 198 s on 16 vCPUs (AMD EPYC)."]}